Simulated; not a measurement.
{"title": "Li dissolved in orthorhombic MoN", "series": ["Guests in orthorhombic MoN, between the sites", "Guests in orthorhombic MoN, on the Mo site", "Li in conducting nitrides, between the sites", "Li in conducting nitrides, on a metal's site"], "method": "Plane-wave PAW DFT in our DFT code, in a neutral periodic cell of the ideal crystal, of fixed size, at 0 K, with no zero-point energy or spin–orbit coupling. The learned potential PET-OMat-S 1.0 proposed starting structures, and gives none of the values. r²SCAN relaxed them with quicker settings: a 2×2×2 k-mesh, a smearing of 0.2 eV, coarser grids, larger cores for a host's late metals, and plane waves that fade out around 390 eV. r²SCAN's energies are single points at those structures, on a 7×7×6 mesh (interpolated from a coarser one) with that cutoff at 510 eV and a search for lower electronic and magnetic states, and are extrapolated from a smearing of 0.1 eV to none. PBEsol, RPBE and optB86b-vdW gave single points on the coarse mesh, with spin only where r²SCAN has moments and with those structures stretched to each one's own lattice, and take r²SCAN's correction for the mesh.", "definitions": "A solution energy is that of putting one guest atom in the crystal, and is positive where that costs energy. The guest comes from body-centred cubic Li. A removed host atom goes to a reservoir at either of two limits. Each is where the host meets that pure element (body-centred cubic Mo; N₂ gas) or, if that comes first, where the other element's vacancies cost nothing. Each method has its own limits, which are named as in r²SCAN. These are outer bounds, which ignore antisites, the host's other compounds and any that the guest would form. A relaxation volume is by how much the defect would swell the crystal at a fixed shape (which the bulk modulus also assumes), from the cell's pressure. The strain energy is roughly what that swelling would take off the solution energy, and hasn't been taken off. A route's highest saddle includes the making of any vacancy, and so is its activation energy in equilibrium, along its easiest direction. Routes and sites that aren't listed aren't compared, and may be lower.", "known_errors": "These solution energies haven't been checked against measurements. Interstitials' barriers in compounds haven't been checked against measurements. In compounds, activation energies were on average 51% off the measured ones, and 9 of 10 were too high. That misses our mark for the values. In tests, a final mesh 1.6 times as dense moved 9 solution energies by 0.03 eV on average (0.9% of their size, and 0.06 eV at most). Cells of twice the size moved 15 solution energies by 0.05 eV on average (1.4% of their size, and 0.19 eV at most). VASP in our DFT code's place moved 9 solution energies by 0.01 eV on average (0.3% of their size, and 0.03 eV at most).", "doubts": ["Some of these results are doubtful; see the notes after them."], "host": {"name": "orthorhombic MoN", "structure": "MnP type, a distortion of the NiAs stacking, as a model of the hexagonal δ phase, which is unstable at 0 K in r²SCAN", "space_group": "Pnma (62)", "r²SCAN lattice constants, Å": [5.619, 2.854, 5.016], "r²SCAN bulk modulus, GPa": 355, "supercell": "96 sites, at least 10.24 Å from their images", "formation energy, eV per atom": {"r²SCAN": -0.51, "PBEsol": -0.61, "RPBE": -0.22, "optB86b-vdW": -0.59}, "r²SCAN mean Bader charges, e": {"Mo": 1.48, "N": -1.48}, "r²SCAN chemical potentials, in eV from the pure elements'": {"Mo-rich": {"Mo": 0.0, "N": -1.03}, "N-rich": {"Mo": -1.03, "N": 0.0}}}, "sites": {"on the Mo site": {"solution energy, eV": {"against pure Mo": {"r²SCAN": -0.79, "PBEsol": -0.74, "RPBE": -0.98, "optB86b-vdW": -0.77}, "Mo-rich": {"r²SCAN": -0.79, "PBEsol": -0.74, "RPBE": -0.98, "optB86b-vdW": -0.77}, "N-rich": {"r²SCAN": -1.82, "PBEsol": -1.81, "RPBE": -1.42, "optB86b-vdW": -1.85}}, "agreement": "r²SCAN, PBEsol, RPBE and optB86b-vdW put its value against pure Mo from -0.98 to -0.74 eV, a spread of 30% of r²SCAN's value.", "in r²SCAN": {"guest's nearest atoms' distances, Å": {"N": [2.12, 2.13, 2.16, 2.18, 2.2, 2.25], "Mo": [2.73, 2.74]}, "guest's Bader charge, e": 0.88, "guest's Bader volume, Å³": 2.7, "guest's moment, μB": 0.0, "relaxation volume, Å³": -3.7, "those distances in the perfect crystal, Å": {"N": [2.15, 2.18, 2.18, 2.18, 2.18, 2.22], "Mo": [2.65, 2.65]}, "guest's distance from the site, Å": 0.15, "largest move of a host atom, Å": 0.1, "strain energy of the fixed cell, eV": 0.02, "atoms around the guest (x y z from it, Å)": "N 1.32 -1.43 -0.84; N 1.36 1.43 -0.81; N -1.35 0.00 -1.69; N -1.42 1.41 0.87; N -1.44 -1.43 0.85; N 1.47 -0.02 1.70; Mo -2.73 0.03 -0.12; Mo 2.74 -0.05 -0.12; Mo 0.04 1.51 2.41; Mo 0.02 -1.53 2.41; Mo 0.02 2.88 0.14; Mo 0.02 -2.89 0.14; Mo 0.03 -1.37 -2.60; Mo 0.04 1.37 -2.63"}}, "added, as an interstitial": {"solution energy, eV": {"r²SCAN": 2.44, "PBEsol": 2.65, "RPBE": 2.61, "optB86b-vdW": 2.55}, "agreement": "r²SCAN, PBEsol, RPBE and optB86b-vdW put it from 2.44 to 2.65 eV, a spread of 9% of r²SCAN's value.", "in r²SCAN": {"form": "The guest lies off the sites, 1.64 Å from the nearest.", "guest's nearest atoms' distances, Å": {"N": [1.74, 1.74, 1.75], "Mo": [2.25]}, "guest's Bader charge, e": 0.78, "guest's Bader volume, Å³": 1.9, "guest's moment, μB": 0.0, "relaxation volume, Å³": 6.6, "atoms around the guest (x y z from it, Å)": "N -0.26 -0.02 1.72; N -0.06 -1.53 -0.83; N -0.10 1.50 -0.89; Mo 1.26 1.57 1.01; Mo -1.62 -0.06 -1.60; Mo 1.27 -1.58 1.03; Mo 1.26 -0.06 -1.91; Mo -1.63 1.53 0.71; Mo -1.62 -1.56 0.72; N 2.47 -0.01 -0.01; N -3.04 -0.02 -0.02; N -0.27 2.84 1.73; N -0.27 -2.88 1.72; N -0.24 -0.03 -3.40; Mo 1.25 0.03 3.21", "strain energy of the fixed cell, eV": 0.05}}}, "compared": {"Mo-rich": {"lowest of these sites": {"r²SCAN": "Mo site", "PBEsol": "Mo site", "RPBE": "Mo site", "optB86b-vdW": "Mo site"}, "each route's highest saddle over the guest on its lowest site, eV": {"as an interstitial": {"r²SCAN": 5.92, "PBEsol": 6.38, "RPBE": 6.19, "optB86b-vdW": 6.16}, "by Mo vacancies": {"r²SCAN": 3.41, "PBEsol": 3.94, "RPBE": 2.98, "optB86b-vdW": 3.76}}, "lowest of these routes": {"r²SCAN": "by Mo vacancies", "PBEsol": "by Mo vacancies", "RPBE": "by Mo vacancies", "optB86b-vdW": "by Mo vacancies"}}, "N-rich": {"lowest of these sites": {"r²SCAN": "Mo site", "PBEsol": "Mo site", "RPBE": "Mo site", "optB86b-vdW": "Mo site"}, "each route's highest saddle over the guest on its lowest site, eV": {"as an interstitial": {"r²SCAN": 6.94, "PBEsol": 7.45, "RPBE": 6.63, "optB86b-vdW": 7.24}, "by Mo vacancies": {"r²SCAN": 2.38, "PBEsol": 2.87, "RPBE": 2.54, "optB86b-vdW": 2.69}}, "lowest of these routes": {"r²SCAN": "by Mo vacancies", "PBEsol": "by Mo vacancies", "RPBE": "by Mo vacancies", "optB86b-vdW": "by Mo vacancies"}}}, "notes_on_the_results": {"doubts": ["With the quicker settings the perfect supercell distorts by itself, and gains 0.07 eV. Its defects may distort it differently, so their energies are uncertain by about that much.", "The route as an interstitial has doubts, which its own record lists.", "The route by Mo vacancies has doubts, which its own record lists."]}, "run_times": ["r²SCAN relaxation of the perfect supercell, in our DFT code (96 atoms): 48 s on 16 vCPUs (AMD EPYC).", "r²SCAN single points at the full cutoff, on the fine mesh with a search for lower electronic states, and on the coarse mesh, in our DFT code, 5 runs (96 to 97 atoms): 607 to 2,574 s each on 16 vCPUs (AMD EPYC, Intel Xeon).", "single points in PBEsol, RPBE, optB86b-vdW, in our DFT code, 3 runs (96 to 97 atoms): 63 to 327 s each on 8 vCPUs (AMD EPYC).", "relaxations of a reference crystal or molecule in each functional, in our DFT code, 8 runs (1 to 8 atoms): 4 to 66 s each on 8 vCPUs (AMD EPYC).", "a search for single sites' forms with the learned potential PET-OMat-S 1.0, which only proposes structures (96 atoms): 46 s on 4 vCPUs (Intel Xeon).", "r²SCAN relaxations of one site, in our DFT code (96 atoms): 87 s on 8 vCPUs (Intel Xeon).", "a search for forms and paths with the learned potential PET-OMat-S 1.0, which only proposes structures (97 atoms): 6,532 s on 8 vCPUs (AMD EPYC).", "a stretch of the search for the lowest path, which is many r²SCAN relaxations and elastic bands, in our DFT code, 3 runs (97 atoms): 86 to 2,973 s each on 16 vCPUs (Intel Xeon)."]}